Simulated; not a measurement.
{"formula": "PbFe2(AsO4)2(OH)2", "space_group": "C2/m", "property": "altermagnetism and spin splitting", "method": {"name": "r²SCAN+U (U = 2.5 eV on Fe)", "program": "dft", "known_error": "Its classing of a given order agreed with a second analysis for all 137 antiferromagnets in our tests, so it is as sure as the calculated order and structure."}, "notes": ["The values leave out spin–orbit coupling.", "The remaining notes are on the crystal's structure and ground state.", "In our tests on oxides, the gap in r²SCAN with a U missed measured ones by 0.5 eV on average, and was about as often too wide as too narrow.", "r²SCAN+U can choose the wrong magnetic order, or give one to a crystal that really has none."], "structure": {"cell": {"a": 9.109, "b": 6.23, "c": 7.624, "beta": 114.01}, "sites": [["Pb", "2a", 0, 0, 0], ["Fe", "4f", 0.25, 0.25, 0.5], ["H", "4i", 0.2156, 0, 0.7383], ["As", "4i", 0.4194, 0, 0.2155], ["O", "4i", 0.1776, 0, 0.5983], ["O", "4i", 0.283, 0, 0.991], ["O", "4i", 0.3121, 0, 0.3591], ["O", "8j", 0.0353, 0.2761, 0.269]], "relaxed_in": "r²SCAN+U (U = 2.5 eV on Fe)", "starting_structure": "a measured one from the Crystallography Open Database"}, "values": {"is_altermagnet": false, "largest_spin_moment_within_a_sphere_μB": 3.99, "best_other_order_less_best_altermagnet_meV_per_magnetic_atom": -3.5}, "ground_state": {"method": "r²SCAN+U", "program": "dft", "energy_above_hull_meV_per_atom": 6, "magnetic_order": "antiferromagnetic"}, "notes_on_the_results": {"notes": ["In the calculated order, spins are opposed in all of the Fe–Fe pairs at 3.12 Å. The real crystal's pattern can be another.", "It isn't an altermagnet, since a translation takes one spin's atoms to the other's, which makes the two spins' bands the same at every k-point. Of the orders that were searched, the best altermagnet lies 3.5 meV per Fe higher. That compares the best order of each sort on the structure and k-points of the search's rougher runs, and so leaves out what each gains by relaxing."]}}